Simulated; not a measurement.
{"formula": "CuMnTeO6", "space_group": "Pc", "property": "electric field gradients and quadrupole couplings", "method": {"name": "r²SCAN+U (U = 3 eV on Cu and 1.7 eV on Mn)", "program": "dft", "known_error": "In our tests on 74 crystals, none a known magnet or with a U, 83 quadrupole couplings lay typically 10% from the measured ones, but small ones can be far off, and in four salts with nearly degenerate d orbitals Fe's Mössbauer splittings were mostly 1.6 to 3 times too large."}, "notes": ["The gradients are for atoms at rest. Vzz is the tensor's principal value of largest size. A coupling is the size of eQVzz/h, for the isotope's tabulated quadrupole moment Q (Stone, IAEA, INDC(NDS)-0833, 2021). A site's number counts its element's sites in the structure's order.", "Spin–orbit coupling is left out, which can move the gradients at and beside Te. In our tests it moved some heavy elements' by next to nothing, and Bi's in Bi₂Se₃ by over half.", "The gradients are those of the magnetic state, whose order, uneven filling of the orbitals or slight distortion can give a site a gradient or an asymmetry that the structure's symmetry forbids. Where it makes a site's atoms differ, the largest is given. An NQR line leaves out the hyperfine field of that order, which would split it.", "The remaining notes are on the crystal's structure and ground state.", "In our tests on ten oxides and oxychlorides of divalent Cu, the gap in r²SCAN with a U missed measured ones by 0.4 eV on average, and was from 1.0 too narrow to 0.4 too wide.", "r²SCAN+U can choose the wrong magnetic order, or give one to a crystal that really has none.", "Where Cu is beyond divalent, the gap and the moments can be false: r²SCAN with a U gave both to LaCuO₃, whose films are paramagnetic metals (Wang et al., arXiv:2504.07369, 2025).", "With a U, an order of the d orbitals can distort a crystal far more than it really does."], "caution": "Some of these results are doubtful; see the notes after them.", "values": {"sites": {"Cu": {"Vzz_1e21_V_per_m2": 24.7, "asymmetry": 0.39, "Vzz_axis": "towards a neighbouring O", "isotope": "63Cu", "quadrupole_coupling_size_MHz": 131, "highest_NQR_line_MHz": 67.3}, "Mn": {"Vzz_1e21_V_per_m2": -1.81, "asymmetry": 0.28, "isotope": "55Mn", "quadrupole_coupling_size_MHz": 14.4, "highest_NQR_line_MHz": 4.26}, "Te": {"Vzz_1e21_V_per_m2": -2.77, "asymmetry": 0.89}, "O1": {"Vzz_1e21_V_per_m2": -14.0, "asymmetry": 0.76, "isotope": "17O", "quadrupole_coupling_size_MHz": 8.64, "highest_NQR_line_MHz": 2.38}, "O2": {"Vzz_1e21_V_per_m2": -12.3, "asymmetry": 0.65, "isotope": "17O", "quadrupole_coupling_size_MHz": 7.63, "highest_NQR_line_MHz": 2.14}, "O3": {"Vzz_1e21_V_per_m2": 12.4, "asymmetry": 0.92, "isotope": "17O", "quadrupole_coupling_size_MHz": 7.65, "highest_NQR_line_MHz": 2.05}, "O4": {"Vzz_1e21_V_per_m2": -13.4, "asymmetry": 0.95, "isotope": "17O", "quadrupole_coupling_size_MHz": 8.27, "highest_NQR_line_MHz": 2.21}, "O5": {"Vzz_1e21_V_per_m2": -12.8, "asymmetry": 0.63, "isotope": "17O", "quadrupole_coupling_size_MHz": 7.91, "highest_NQR_line_MHz": 2.22}, "O6": {"Vzz_1e21_V_per_m2": -12.8, "asymmetry": 0.89, "isotope": "17O", "quadrupole_coupling_size_MHz": 7.94, "highest_NQR_line_MHz": 2.14}}}, "structure": {"cell": {"a": 4.562, "b": 4.561, "c": 9.962, "beta": 115.95}, "sites": [["Cu", "2a", 0, 0.2492, 0], ["Mn", "2a", 0.3324, 0.26, 0.3313], ["Te", "2a", 0.6669, 0.2393, 0.6671], ["O", "2a", 0.0242, 0.4372, 0.8281], ["O", "2a", 0.3117, 0.0634, 0.4968], ["O", "2a", 0.3761, 0.4647, 0.1766], ["O", "2a", 0.6184, 0.0313, 0.8235], ["O", "2a", 0.6835, 0.4366, 0.4981], ["O", "2a", 0.9733, 0.0635, 0.1703]], "relaxed_in": "r²SCAN+U (U = 3 eV on Cu and 1.7 eV on Mn)", "starting_structure": "a calculated one from the Alexandria database"}, "ground_state": {"method": "r²SCAN+U", "program": "dft", "energy_above_hull_meV_per_atom": 11, "magnetic_order": "ferrimagnetic"}, "notes_on_the_results": {"notes": ["By Löwdin's projections, Cu's d orbitals hold 9.18 electrons, and dxy + dx²−y² − (dxz + dyz)/2 − dz² is +0.64, with z along the axis of Vzz. These counts move charge from anions to cations, so they compare only between sites with like neighbours, and to about 0.03 electron. A positive imbalance makes Vzz more positive, but uneven p orbitals, which aren't counted, often outweigh it.", "Where the asymmetry is near 1, Vzz's sign and axis say little.", "The remaining notes are on the crystal's structure and ground state.", "The crystal's relaxation began in space group P4_2nm with 18 atoms in the primitive cell, and didn't keep that symmetry.", "The electrons with a U may settle in several states, and this is the lowest that a search found in this cell."]}, "run_times": {"this_property": ["r²SCAN+U single point with electric field gradients (36 atoms, 96 k-points, spin-polarised): 2.3 min on 16 vCPUs (AMD EPYC).", "r²SCAN+U single point (36 atoms, 96 k-points, spin-polarised): 3.4 min on 16 vCPUs (AMD EPYC).", "Together these used 92 vCPU-minutes."]}}